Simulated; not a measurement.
{"formula": "MgCdS2", "space_group": "I-42d", "property": "infrared spectrum", "method": {"name": "r²SCAN, from the harmonic vibrations at Γ and the Born charges", "program": "dft", "known_error": "In our tests of r²SCAN on 200 measured infrared and Raman lines of 41 crystals, half of the frequencies were within 1.6% and nine in ten within 7%, soft ones worst, but no intensity was compared with a measurement."}, "notes": ["By symmetry, the optical modes are A1 + 3B1, seen in Raman spectra alone; 3B2 + 6E, seen in both Raman and infrared spectra; and 2A2, seen in neither.", "Only a few kinds of bond are examined in naming a mode's motion, so it may also stretch others.", "The lines are at their harmonic, transverse frequencies. Stability away from Γ wasn't calculated. Intensities are areas, averaged over directions and for a mole of the formula as it's written. A relative one has the largest as 100, and is null where symmetry forbids the line. Brackets give the direction of the field that is absorbed. Only the main shares of the kinetic energy are given.", "The remaining notes are on the crystal's structure and ground state.", "The gap in r²SCAN is typically 20 to 30% too narrow, by our tests."], "caution": "Some of these results are doubtful; see the notes after them.", "values": {"infrared_active_lines": 9, "strongest_line_cm-1": 320, "its_intensity_km_per_mol": 332, "total_intensity_km_per_mol": 1302, "highest_polar_longitudinal_frequency_cm-1": 395, "lines": [{"frequency_cm-1": 68, "symmetry": "E (⊥ c)", "relative_intensity": 0, "raman_active": true, "kinetic_energy": "Cd 82%"}, {"frequency_cm-1": 84, "symmetry": "B1", "relative_intensity": null, "raman_active": true, "kinetic_energy": "Cd 82%"}, {"frequency_cm-1": 99, "symmetry": "B2 (∥ c)", "relative_intensity": 3, "raman_active": true, "kinetic_energy": "S 34%, Cd 33%, Mg 33%"}, {"frequency_cm-1": 130, "symmetry": "E (⊥ c)", "relative_intensity": 6, "raman_active": true, "kinetic_energy": "S 42%, Mg 37%, Cd 22%"}, {"frequency_cm-1": 206, "symmetry": "E (⊥ c)", "relative_intensity": 25, "raman_active": true, "kinetic_energy": "S 44%, Mg 28%, Cd 28%", "motion": "stretches Cd–S"}, {"frequency_cm-1": 245, "symmetry": "B1", "relative_intensity": null, "raman_active": true, "kinetic_energy": "S 50%, Mg 32%, Cd 18%", "motion": "stretches Cd–S"}, {"frequency_cm-1": 260, "symmetry": "B2 (∥ c)", "relative_intensity": 63, "raman_active": true, "kinetic_energy": "S 83%", "motion": "stretches Cd–S"}, {"frequency_cm-1": 260, "symmetry": "E (⊥ c)", "relative_intensity": 48, "raman_active": true, "kinetic_energy": "S 85%", "motion": "stretches Cd–S"}, {"frequency_cm-1": 273, "symmetry": "A2", "relative_intensity": null, "raman_active": false, "kinetic_energy": "S 100%", "motion": "stretches Cd–S"}, {"frequency_cm-1": 273, "symmetry": "A1", "relative_intensity": null, "raman_active": true, "kinetic_energy": "S 100%", "motion": "stretches Cd–S"}, {"frequency_cm-1": 289, "symmetry": "A2", "relative_intensity": null, "raman_active": false, "kinetic_energy": "S 100%"}, {"frequency_cm-1": 320, "symmetry": "E (⊥ c)", "relative_intensity": 100, "raman_active": true, "kinetic_energy": "Mg 64%, S 36%", "motion": "stretches Mg–S"}, {"frequency_cm-1": 340, "symmetry": "E (⊥ c)", "relative_intensity": 85, "raman_active": true, "kinetic_energy": "Mg 53%, S 47%", "motion": "stretches Mg–S"}, {"frequency_cm-1": 341, "symmetry": "B1", "relative_intensity": null, "raman_active": true, "kinetic_energy": "Mg 61%, S 39%", "motion": "stretches Mg–S"}, {"frequency_cm-1": 350, "symmetry": "B2 (∥ c)", "relative_intensity": 62, "raman_active": true, "kinetic_energy": "S 51%, Mg 49%", "motion": "stretches Mg–S"}]}, "structure": {"cell": {"a": 5.763, "c": 11.54}, "sites": [["Mg", "4a", 0, 0, 0], ["Cd", "4b", 0, 0, 0.5], ["S", "8d", 0.2351, 0.25, 0.125]], "relaxed_in": "r²SCAN", "starting_structure": "a calculated one from the Alexandria database"}, "ground_state": {"method": "r²SCAN", "program": "dft", "energy_above_hull_meV_per_atom": 16, "magnetic_order": "none"}, "notes_on_the_results": {"notes": ["The second strongest line, at 340 cm⁻¹, is 85% as strong as the strongest, so a small error could make them change places.", "The Born charges, as means over directions and each element's atoms, are 1.92 for Mg, 2.10 for Cd and −2.01 for S."]}, "run_times": {"this_property": ["r²SCAN DFPT Γ-point phonons, permittivity and Born charges with their ground state (8 atoms, 75 k-points, further k-points of its own for the field's response): 14 s on 16 vCPUs (AMD EPYC)."]}}